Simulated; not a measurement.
{"formula": "Ni5Ir2Zn", "space_group": "Fmm2", "property": "magnetocrystalline anisotropy and orbital moments", "method": {"name": "r²SCAN with spin–orbit coupling, in the projected form, by second variation, summed by tetrahedra, without the spins' canting", "program": "dft", "known_error": "On 20 ferromagnetic metals in our tests, given their measured structures and orders, it had the measured easy direction for 16 and the anisotropy constant within a factor of two for 10, but another order can reverse its sign. r²SCAN has no unique form for spins that can tilt. On 60 random magnets with small cells, in the DFT code but with smearing, older PAW data and coarser k-meshes, the spin–orbit part in its multicollinear form, which we trust less, differed from the projected form's by a median of 21%, and had the other sign for 6."}, "notes": ["The anisotropy field is 2K/M, the magnetic hardness is √(K/μ₀M²), and the bound on the energy product is for a coercivity as large as that field.", "With so heavy an element, second variation can be a third off a self-consistent result.", "The anisotropy is for 0 K, and includes the dipolar energy. We haven't tested the orbital moments against measurements.", "An element's sites are numbered as they come in the structure.", "The remaining notes are on the crystal's structure and ground state.", "r²SCAN can give a metal moments that are too large, or that the real one lacks, and can choose the wrong order."], "values": {"anisotropy_constant_MJ_per_m3": 1.39, "anisotropy_energy_meV_per_magnetic_atom": 0.12, "easy_axis": "b", "hard_axis": "a", "direction_is_clear_of_the_k_point_error": true, "anisotropy_field_T": 7.4, "magnetic_hardness_parameter": 2.81, "bound_on_the_energy_product_kJ_per_m3": 44, "spin_magnetisation_T": 0.47, "orbital_moments_μB": {"spins along b": {"Ni1": 0.05, "Ni2": 0.029, "Ni3": 0.049, "Ir": 0.056}, "spins along c": {"Ni1": 0.054, "Ni2": 0.05, "Ni3": 0.003, "Ir": 0.098}}}, "structure": {"cell": {"a": 5.186, "b": 8.345, "c": 8.788}, "sites": [["Ni", "4a", 0, 0, 0], ["Ni", "8b", 0.25, 0.25, 0.0804], ["Ni", "8d", 0.2459, 0, 0.2492], ["Ir", "8c", 0, 0.2453, 0.8284], ["Zn", "4a", 0, 0, 0.5051]], "relaxed_in": "r²SCAN", "starting_structure": "a calculated one from the Alexandria database"}, "ground_state": {"method": "r²SCAN", "program": "dft", "energy_above_hull_meV_per_atom": 39, "magnetic_order": "ferromagnetic"}, "notes_on_the_results": {"notes": ["Spin–orbit coupling is added to the collinear state by second variation. In r²SCAN the spin moments within atomic spheres are Ni1 0.78, Ni2 0.47, Ni3 0.70, Ir 0.50 μB. The magnetic atoms are taken to be those of Ni1, Ni2, Ni3 and Ir.", "The easiest direction is b. Spins along c cost 0.118 meV per magnetic atom more, and along a, the hardest, 0.663. The barrier between the first two is K = 1.39 MJ/m³, to within about 0.23 from the k-points and how they are summed.", "In meV per magnetic atom, the energy along c less that along b is made of +0.137 from spin–orbit coupling in second variation with smearing, −0.020 from removing the smearing and +0.000 from the dipolar fields between the atoms (without a sample's shape). Half the change in each element's spin–orbit energy is Ni +0.030, Ir +0.055, Zn −0.001. That splits what two elements cause together equally between them, and would add up to the first part if second order were exact. Here the shares add up to +0.084, which is far from it, so they are at best a rough guide to which element causes the anisotropy.", "Orbital moments are means over a site's atoms, projected on orthogonalised (Löwdin) atomic orbitals, in second variation, and positive where parallel to the atom's spin.", "The dipolar part is summed over the spin density of the run without spin–orbit coupling. It leaves out each atom's field on itself, taking an atom to be all the points that lie nearest to it.", "In its projected form, r²SCAN sees the spin density only along the direction that is being tested, so a tilt of the spins away from that direction has no exchange field. Symmetry lets the spins cant when they lie along some of these directions. The projected form leaves out the energy of that canting, which can exceed the whole anisotropy, and reverse its sign.", "The finest k-mesh has 9,720 points. The directions' energies are summed on it by tetrahedra, which have no smearing but converge more slowly with the k-mesh. The density, the spin and orbital moments and the elements' shares have a Gaussian smearing of 0.1 eV. The PAW data and the cutoff, of 627 eV, are the defaults of the DFT code."]}, "run_times": {"this_property": ["r²SCAN single point (8 atoms, 360 k-points, spin-polarised): 37 s on 4 vCPUs (Intel Xeon).", "NumPy and SciPy, dipolar sum over the spin density: 3 s on 4 vCPUs (Intel Xeon).", "r²SCAN single point with force-theorem magnetic anisotropy, continued from the converged state, 2 runs (8 atoms, 360 k-points, spin-polarised): 5.9 min (2,880-point k-mesh for the non-self-consistent bands) and 16 min (9,720-point k-mesh for the non-self-consistent bands) on 4 vCPUs (Intel Xeon).", "Together these used 92 vCPU-minutes."]}}